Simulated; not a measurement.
{"formula": "KLiCdO2", "space_group": "C2/m", "property": "relaxed structure and formation energy", "method": {"name": "r²SCAN", "program": "dft", "known_error": "On oxides and halides in our tests, it missed measured formation enthalpies by 0.07 eV per atom and volumes by 1% on average. Its competing phases and elements may have used any of our builds. Put on one zero, their energies agreed within 0.13 meV per atom in nine of ten, but about one magnetic run in fifty ended in another state."}, "notes": ["A learned potential took the relaxation's first steps, and DFT finished it. No distortion of lower symmetry was looked for, except any that an order of spins or orbitals brings, so the crystal may be unstable against one.", "The hull is built from a list of measured and predicted phases of these elements, in the same method. Most of those were relaxed by a learned potential and then loosely by DFT, which in a few left the potential's cell as it was.", "A label such as O1 counts that element's sites, in the structure's order.", "The formation energy is relative to bcc K, bcc Li, hcp Cd and O₂ molecules.", "The gap of an oxide of Zn, Cd, In or tetravalent Sn in r²SCAN is often half the real one."], "values": {"formation_energy_eV_per_atom": -1.49, "energy_above_hull_meV_per_atom": 7, "cohesive_energy_eV_per_atom": 3.33, "band_gap_eV": 1.87, "gap_is_direct": true, "least_direct_gap_eV": 1.87, "density_g_per_cm3": 4.33, "volume_Å3_per_atom": 14.62, "magnetic_order": "none", "dimensions_of_bonding": 3, "is_polar": false, "nearest_neighbours_Å": {"Li–O": 1.97, "Cd–O": 2.16, "K–O": 2.84}, "neighbours": {"K": "8 O (6 at 2.84 to 2.90 and 2 at 3.50 to 3.57 Å), 3 K (1 at 2.99 and 2 at 3.47 Å), 3 Li (1 at 3.04 and 2 at 3.08 Å) and 4 Cd (3 at 3.36 and 1 at 3.38 Å)", "Li": "4 O (1 at 1.97, 2 at 1.98 and 1 at 2.15 Å) [LiO₄ tetrahedron, angles 103 to 122°]", "Cd": "4 O (2 at 2.16, 1 at 2.17 and 1 at 2.39 Å), 2 Li at 2.77 Å and 1 Cd at 2.91 Å [CdO₄, with angles of 94, 101, 107 and 125°]", "O1": "3 Li (1 at 1.97 and 2 at 1.98 Å), 2 Cd at 2.17 and 2.39 Å and 2 K at 2.87 Å", "O2": "1 Li at 2.15 Å, 2 Cd at 2.16 Å and 5 K (2 at 2.84, 2 at 2.90 and 1 at 3.57 Å)"}, "shortest_distances_of_other_pairs_Å": {"Li–Li": 2.46}, "lowest_mixture_of_other_formulas": [{"formula": "K2CdO2", "space_group": "Pbcn", "share_of_atoms": 0.5, "formation_energy_eV_per_atom": -1.298, "structure_is_from": "the Materials Project"}, {"formula": "Li2CdO2", "space_group": "P-3m1", "share_of_atoms": 0.5, "formation_energy_eV_per_atom": -1.693, "structure_is_from": "OQMD"}], "energy_above_that_mixture_meV_per_atom": 6}, "structure": {"cell": {"a": 11.584, "b": 3.469, "c": 8.605, "beta": 122.26}, "sites": [["K", "4i", 0.1502, 0, 0.1401], ["Li", "4i", 0.3391, 0, 0.5565], ["Cd", "4i", 0.0585, 0, 0.6978], ["O", "4i", 0.1711, 0, 0.5615], ["O", "4i", 0.4731, 0, 0.1788]], "relaxed_in": "r²SCAN", "before_relaxation": {"source": "a calculated one, made by putting other elements into a structure from the Materials Project or the Crystallography Open Database and relaxing it with the learned potential PET-OMat", "space_group": "C2/m", "cell": {"a": 11.752, "b": 3.518, "c": 8.757, "beta": 121.5}, "sites": [["K", "4i", 0.1517, 0, 0.1403], ["Li", "4i", 0.3389, 0, 0.5547], ["Cd", "4i", 0.0563, 0, 0.6948], ["O", "4i", 0.172, 0, 0.5619], ["O", "4i", 0.4745, 0, 0.1807]]}}, "notes_on_the_results": {"notes": ["Through its 4 O, Li shares edges with 2 Li and 2 Cd, and corners with 2 Li (Li–O–Li 122°) and 4 Cd. Through its 4 O, Cd shares edges with 2 Li and 1 Cd, and corners with 4 Li and 2 Cd (Cd–O–Cd 107°). That count leaves out K.", "The crystal lies 7 meV per atom above another structure of this formula, one from Alexandria in space group C2/m too but with its atoms arranged differently. That structure has a formation energy of −1.497 eV per atom and 15.3 Å³ per atom, and is listed with 10 atoms in its primitive cell. On its own mesh of k-points, that structure's gap is 1.7 eV in r²SCAN.", "No moments survive from a start with parallel spins.", "The band gap is direct, at Γ."]}, "run_times": {"relaxation_and_ground_state": ["r²SCAN single point, 2 runs (10 atoms): 8 s (81 k-points, spin-polarised) and 18 s (288 k-points) on 4 vCPUs.", "r²SCAN relaxation (10 atoms, 81 k-points, 6 steps): 13 s on 4 vCPUs (Intel Xeon 6975P-C).", "r²SCAN single point with band energies, 4 runs (10 atoms, 81 k-points): from 6 s (bands at 10 k-points) to 18 s (bands at 132 k-points) on 4 vCPUs (Intel Xeon), summing to 47 s.", "Together these used 5.7 vCPU-minutes."]}}